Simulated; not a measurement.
{"formula": "TiICl3", "space_group": "P2_1/m", "property": "spin–orbit splittings at the band edges", "method": {"name": "r²SCAN with spin–orbit coupling", "program": "dft", "known_error": "In our tests on 11 semiconductors with no atom heavier than tellurium, r²SCAN's split-off energies were typically 5% under the measured ones (in Carrier and Wei, arXiv:cond-mat/0403409), while its gaps are usually too narrow, and its spin splittings have had only one test against measurement (Sakano et al., arXiv:1205.3005)."}, "notes": ["The bands, and so the gap, were made self-consistent with spin–orbit coupling, with no atom moved.", "The crystal has an inversion, which with time reversal keeps every level twofold, so no band's spins are split.", "Coordinates of k are in the reciprocal axes of the conventional cell.", "The remaining notes are on the crystal's structure and ground state.", "In a crystal of molecules, the gap in r²SCAN+rVV10 was typically 35 to 45% narrower than by G₀W₀ in our tests."], "caution": "The crystal's structure or ground state is in some doubt; see the notes after the results.", "structure": {"cell": {"a": 5.443, "b": 7.984, "c": 7.671, "beta": 89.33}, "sites": [["Ti", "2e", 0.2402, 0.25, 0.2362], ["I", "2e", 0.4882, 0.25, 0.5134], ["Cl", "2e", 0.4878, 0.25, 0.011], ["Cl", "4f", 0.0162, 0.0238, 0.2363]], "relaxed_in": "r²SCAN+rVV10", "starting_structure": "a calculated one from the Alexandria database"}, "values": {"r²SCAN_gap_without_the_coupling_eV": 2.03, "r²SCAN_gap_with_the_coupling_eV": 1.96, "valence_top_at": "zone-boundary point k = (0.5, 0, 0.5)", "conduction_bottom_at": "Γ", "valence_spin_splitting_meV": 0, "valence_spin_splitting_coefficient_α_eV_Å": 0, "conduction_spin_splitting_meV": 0, "conduction_spin_splitting_coefficient_α_eV_Å": 0}, "ground_state": {"method": "r²SCAN+rVV10", "program": "dft", "energy_above_hull_meV_per_atom": 23, "magnetic_order": "none"}, "notes_on_the_results": {"notes": ["Without the coupling, neither edge is a threefold level that lies clear of the other bands, so no split-off energy is given.", "The remaining notes are on the crystal's structure and ground state.", "The crystal's relaxation moved far from the starting structure."]}, "run_times": {"this_property": ["r²SCAN single point, 2 runs (10 atoms): 11 s (24 k-points) and 26 s (120 k-points) on 4 vCPUs (Intel Xeon).", "r²SCAN single point with band energies (10 atoms, 24 k-points, bands at 73 k-points): 14 s on 16 vCPUs (Intel Xeon).", "r²SCAN single point with band energies (10 atoms, 24 k-points, bands at 20 k-points): 12 s on 4 vCPUs (Intel Xeon).", "r²SCAN+SOC single point with band energies (10 atoms, 24 k-points, with a search for the band edges over many further k-points): 14 s on 16 vCPUs (Intel Xeon).", "Together these used 11 vCPU-minutes."]}}